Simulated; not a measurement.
{"material": "amorphous Sb₂₉Se₇₁", "nominal_atomic_percent": {"Sb": 29.0, "Se": 71.0}, "how_its_cells_were_made": "A learned potential (a NEP) made 4 melts of about 100 atoms. Molecular dynamics on the forces of r²SCAN+rVV10, by our DFT code at Γ and a low cutoff, cooled them from 1200 to 300 K at 14 K/ps, under 0.3 GPa. The same functional and build, without spin, then relaxed each glass's atoms and volume at 0 K. The load was chosen to bring six trial glasses near their measured densities when a learned potential cooled them. So fast a quench leaves more disorder than a real glass has, and keeps some of its melt's bonds. The composition may really crystallise or unmix.", "cells": 4, "density": {"method": "The volume that r²SCAN+rVV10 gave in our DFT code, after its own quench.", "known_error": "It wasn't checked against measurements of glasses with Sb or Te.", "g_per_cm3": 4.9}, "thermal_conductivity": {"method": "Calculated by the harmonic theory of Allen and Feldman, in r²SCAN+rVV10 without spin, by our plane-wave PAW DFT code. That relaxed each cell's atoms again at its volume, to 0.003 eV/Å, and found its force constants by perturbation theory, at 300 eV and Γ. They were interpolated to 4×4×4 wavevectors, with the long-ranged forces of the Born charges. A mode's diffusivity sums its couplings to the others by the heat flux, and we gave that sum's delta function a Gaussian's standard deviation of 0.33 meV, which is four spacings of the lower half of the modes. The modes have Bose–Einstein statistics, and the structure is frozen at every temperature. Anharmonicity, the long free paths of sound waves, any electrons' heat and a film's interfaces are left out.", "known_error": "It usually reads low, and it failed its check on changes. For about 35 chalcogenide glasses and films at room temperature, it gave a median of about 0.75 of the measured value, and 0.6 to 1.15 for eight in ten. Most bulk selenides read about 0.7, as did Ge₂Sb₂Te₅, the best-measured film, while one laboratory's films and two Te-rich glasses mostly read high. It followed the changes among bulk Ge–Ga–Se glasses, but among like tellurides it did worse than assuming none. Other temperatures are unchecked, and many such glasses soften or crystallise below 600 K. Those checks were on cells that learned potentials had cooled, and none has tested cells that DFT cooled.", "numerical_tests": "In tests on about ten chalcogenide cells, another k-point moved the value at 300 K by up to 4%, and the recommended 500 eV by about 1% at most. Leaving out the Born charges' forces lowered it by 2 to 6%. VASP's force constants, with our own sum, gave 7% more in one cell. Twice the atoms moved GeSe₂'s by −1 ± 3%.", "cautions": ["Some of these results are doubtful; see the notes after them."], "at_300_k_w_per_m_k": 0.151, "its_standard_error_over_the_cells": 0.002, "by_cell_at_300_k_w_per_m_k": {"1": 0.15, "2": 0.146, "3": 0.158, "4": 0.149}, "thermal_diffusivity_at_300_k_mm2_per_s": 0.117, "by_temperature_w_per_m_k": {"100 K": 0.138, "150 K": 0.145, "200 K": 0.148, "250 K": 0.15, "300 K": 0.151, "400 K": 0.152, "500 K": 0.152, "600 K": 0.152}, "notes_on_the_results": {"cautions": ["In cell 4, some interpolated modes away from Γ are imaginary, and are left out."]}}, "thermodynamics": {"method": "Our harmonic sums over the same r²SCAN+rVV10 modes of our DFT code, at constant volume.", "known_error": "They weren't checked against measurements. They leave out anharmonicity, expansion, the glass transition and the configurational entropy.", "heat_capacity_j_per_g_k": {"100 K": 0.207, "150 K": 0.237, "200 K": 0.251, "250 K": 0.259, "300 K": 0.263, "400 K": 0.267, "500 K": 0.269, "600 K": 0.27}, "vibrational_entropy_at_300_k_j_per_k_and_mole_of_atoms": 45.1, "zero_point_energy_mev_per_atom": 22.4}, "vibrations": {"method": "Our sums over the same harmonic r²SCAN+rVV10 modes and Allen–Feldman diffusivities of our DFT code, with the cells pooled. A participation ratio is 1 where all atoms share a mode's energy equally.", "known_error": "They weren't checked against measurements. In four cells of various glasses, VASP's wavenumbers agreed within about 5 cm⁻¹ (root mean square). So small a cell describes the lowest band poorly, and overstates a localised mode's participation ratio.", "columns": ["per cent of the modes", "their mean diffusivity in mm²/s", "per cent of the conductivity at 300 K", "their mean participation ratio at Γ", "per cent of the infrared intensity at Γ, by the Born charges of every cell"], "by_wavenumber_per_cm": {"0 to 20": [3.4, 0.443, 13.4, 0.44, 0.8], "20 to 40": [10.8, 0.267, 25.7, 0.51, 3.1], "40 to 60": [12.5, 0.182, 20.1, 0.49, 4.4], "60 to 80": [12.4, 0.138, 15.1, 0.46, 6.7], "80 to 100": [10.8, 0.099, 9.3, 0.4, 7.7], "100 to 120": [8.8, 0.063, 4.9, 0.28, 7.8], "120 to 140": [3.9, 0.031, 1.1, 0.13, 5.6], "140 to 160": [2.0, 0.021, 0.4, 0.04, 7.5], "160 to 180": [5.1, 0.048, 2.1, 0.14, 17.6], "180 to 200": [8.3, 0.053, 3.6, 0.19, 20.1], "200 to 220": [9.4, 0.041, 3.1, 0.2, 11.9], "220 to 240": [6.0, 0.023, 1.1, 0.12, 4.8], "240 to 260": [3.6, 0.004, 0.1, 0.05, 1.4], "260 to 280": [2.8, 0.002, 0.0, 0.03, 0.7]}}, "dielectric_response": {"method": "Perturbation theory in r²SCAN+rVV10 by our DFT code, on one shifted k-point, with the ions' part from the harmonic modes at Γ. One soft mode can dominate that part in a cell, so these are medians over every cell.", "known_error": "These weren't checked against measurements, and defect levels in a quenched cell's gap can inflate them. In 99 chalcogenide cells the electronic constant was a median 6% above that of a method in VASP, and the static one 9%. In cells 1 and 4, the program warned that the k-points may be too few for this response.", "electronic_dielectric_constant": 9.55, "static_dielectric_constant": 24.3, "mean_born_charges_e": {"Sb": 2.91, "Se": -1.19}}, "run_times": ["r²SCAN+rVV10 dynamics in our DFT code, for one of a quench's four stages, 16 runs (97 to 103 atoms): 2,446 to 9,288 s each on 16 vCPUs (AMD EPYC, Intel Xeon).", "r²SCAN+rVV10 relaxation in our DFT code, 4 runs (97 to 103 atoms): 114 to 489 s each on 8 vCPUs (Intel Xeon).", "r²SCAN+rVV10 relaxation, perturbation theory with a field and Allen–Feldman sums in our DFT code, 4 runs (97 to 103 atoms): 2,126 to 7,728 s each on 16 vCPUs (Intel Xeon)."]}